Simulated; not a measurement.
{"formula": "Y3ScO6", "space_group": "R-3", "property": "point defect", "of": {"defect": "interstitial Y"}, "method": {"name": "HSE06 supercell at one k-point, with the atoms relaxed from where r²SCAN left them after a search in PBEsol, and corrected for its size", "program": "VASP 6.6.1, with our DFT code for the band gap and the permittivities, and pydefect 0.10.1 for the correction", "known_error": "This sort of defect wasn't checked systematically, but donors' levels deeper than 0.1 eV were 0.3 eV from measured ones on average, and anion vacancies' 0.5 eV; those tests had no relaxation in the hybrid."}, "notes": ["Charges from +3 to −3 were calculated, in a supercell of 80 atoms whose images lie 11.0 Å apart. There, at one mean-value k-point, away from Γ, VASP relaxed 32 defect structures with PBEsol, and then, with r²SCAN, the best at each charge that the defect held. A relaxation stops, often at its first step in the second functional, once it is predicted to gain under 4 meV more in the first or 8 meV in the second, and that gain is counted. One that runs out of steps may have up to 50 meV left. The size correction (after Kumagai and Oba) uses a static permittivity of 12.2 to 13.6 by axis.", "Each charge's spin was chosen in PBEsol, at a k-point that splits degenerate levels, so a higher one may be the true one. Only its likeliest places were calculated, so a lower one may have been missed. Only the nearest neighbours are listed, so longer bonds may be left out.", "The remaining notes are on the crystal's structure and ground state.", "The gap in r²SCAN is typically 20 to 30% too narrow, by our tests."], "caution": "Some of these results are doubtful; see the notes after them.", "structure": {"cell": {"a": 9.444, "c": 10.956}, "sites": [["Y", "18f", 0.0412, 0.267, 0.2058], ["Sc", "3a", 0, 0, 0], ["Sc", "3b", 0, 0, 0.5], ["O", "18f", 0.0278, 0.1856, 0.8797], ["O", "18f", 0.0274, 0.2092, 0.4033]], "relaxed_in": "r²SCAN", "starting_structure": "a calculated one from the Materials Cloud three-dimensional crystals database, as copied in the data set Massive Atomic Diversity"}, "values": {"host_band_gap_eV": 6.19}, "ground_state": {"method": "r²SCAN", "program": "our DFT code", "energy_above_hull_meV_per_atom": 0, "magnetic_order": "none"}, "notes_on_the_results": {"notes": ["VASP then relaxed the perfect cell and seven of the defect's structures in HSE06, on the same lattice. The perfect cell's atoms moved by up to 0.01 Å, which gained 0.01 eV, and the defect's structures were given the same moves beforehand. The valence-band top is the perfect cell's highest level, moved by r²SCAN's step from its k-point to the true top. The gap of 6.19 eV is HSE06's by our DFT code on r²SCAN's structure, less the 0.03 eV by which relaxing narrowed it at the cell's k-point.", "With r²SCAN, VASP also ran the states that are stable or nearly so in a larger supercell, of 180 atoms whose images lie 14.5 Å apart, but at a charge of 0, a carrier that was held in the first cell didn't stay localised there. So they all keep the first cell's energies, of which that state's is less sure than usual.", "As the Fermi level rises through the gap, the defect's charge goes from +3 to +2, then +1, then 0, then −1, then −2. (+3/+2) lies 3.96 eV above the valence-band top and 2.22 eV below the conduction-band bottom. (+2/+1) lies 4.38 eV above the valence-band top and 1.81 eV below the conduction-band bottom. (+1/0) lies 5.48 eV above the valence-band top and 0.71 eV below the conduction-band bottom. (0/−1) lies 5.63 eV above the valence-band top and 0.55 eV below the conduction-band bottom. (−1/−2) lies 6.08 eV above the valence-band top and 0.11 eV below the conduction-band bottom.", "Counting from the valence-band top, the study from r²SCAN's energies, in HSE06's gap of 6.22 eV on r²SCAN's structure, has (+3/+2) at 3.88 eV; (+2/+1) at 4.33 eV; (+1/0) at 5.36 eV; (0/−1) at 5.51 eV; (−1/−2) at 5.98 eV.", "At a charge of +3, it has 6 O at 2.16 to 2.28 Å. At a charge of +2, with one unpaired electron and 61% of the atoms' spin on one Sc, it has 6 O at 2.15 to 2.34 Å, and one Sc atom has moved 0.8 Å away from it. At a charge of +1, it has 6 O at 2.16 to 2.37 Å, and one Sc atom has moved 0.9 Å away from it. At a charge of 0, with one unpaired electron and 63% of the atoms' spin on one Sc and three Y, it has 6 O at 2.16 to 2.38 Å, and one Sc atom has moved 1.0 Å away from it. At a charge of −1, with two unpaired electrons and 66% of the atoms' spin on one Sc and three Y, it has 6 O at 2.16 to 2.39 Å, and one Sc atom has moved 1.1 Å away from it.", "At a charge of −3 it can rearrange, but the best such structure that was found misses being stable by 0.79 eV where it comes nearest: it has 7 O at 2.14 to 2.51 Å.", "The defect's own relaxation in HSE06 gained 0.01 eV at +3, 0.02 eV at +2, 0.01 eV at +1, 0.02 eV at 0, 0.02 eV at −1, 0.03 eV at −2 and 0.20 eV at −3.", "At a charge of +2 the defect can capture a hole from the valence-band top, which frees 3.96 eV. The atoms then move, by 3.3 amu^½ Å in mass-weighted distance, and give 1.36 eV to phonons, so the emission peaks at 2.61 eV. Of that relaxation, 0.30 eV is the correction for the cell's size, mostly for the ions' polarisation beyond it. The motion and its forces are only those within the cell. By the forces that set off that motion, the phonons' mean energy is 49 meV, and so the Huang–Rhys factor is 28. That makes the band 0.61 eV wide at half its height in the cold, and 0.71 eV at 300 K. The two states' parabolas cross 1.3 eV up, which is the classical barrier to capture without light. Any error in HSE06's gap passes into these energies. Stiff modes rule the phonons' mean energy, so the Huang–Rhys factor is a lower bound. In our one test, HSE06 put the emission of C in GaN 0.6 eV too low.", "That near the conduction-band bottom, and at so high a charge, (−1/−2) may not lie in the gap at all, given the error of the correction for the cell's size.", "The charge 0 is stable by only 0.07 eV, which is within this method's error, so it may not be stable at all. In the study in r²SCAN, the last electron at a charge of −1 and −2 is bound hardly more deeply, if at all, than one that traps itself in the perfect crystal, which gains 0.56 eV with its self-interaction avoided. So it may belong or pass to the host, and those charges may not be stable. HSE06 often makes so wide a gap too narrow, by a few tenths of an eV or, in the widest, by over 2 eV, so levels may lie further from one edge or both than is given, and one just inside the true gap may be missed."]}, "run_times": {"this_property": ["Our DFT code, r²SCAN single point (20 atoms, 54 k-points): 10 s on 4 vCPUs (Intel Xeon 6975P-C).", "Our DFT code, HSE06 single point with band energies (20 atoms, 3×3×3 k-mesh, bands at 6 k-points): 87 s on 16 vCPUs (AMD EPYC).", "Our DFT code, r²SCAN single point with band energies (20 atoms, 81 k-points, bands at 4 k-points): 8 s on 4 vCPUs (AMD EPYC 9R45).", "Our DFT code, r²SCAN DFPT Γ-point phonons, permittivity and Born charges with their ground state (20 atoms, 54 k-points, further k-points of its own for the field's response): 1.7 min on 16 vCPUs (Intel Xeon).", "pydefect, finite-size charge corrections, 50 runs: 1 to 3 s each on 4 vCPUs (AMD EPYC), summing to 2.1 min.", "Its runs, timed or not, include those on the perfect crystal, and the semilocal search for the defect's structures."]}}